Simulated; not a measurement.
{"formula": "CuAlGeTe4", "space_group": "I-4", "property": "spin–orbit splittings at the band edges", "method": {"name": "r²SCAN with spin–orbit coupling", "program": "dft", "known_error": "In our tests on 11 semiconductors with no atom heavier than tellurium, r²SCAN's split-off energies were typically 5% under the measured ones (in Carrier and Wei, arXiv:cond-mat/0403409), while its gaps are usually too narrow, and its spin splittings have had only one test against measurement (Sakano et al., arXiv:1205.3005)."}, "notes": ["The bands, and so the gap, were made self-consistent with spin–orbit coupling, with no atom moved.", "Coordinates of k are in the reciprocal axes of the conventional cell.", "The remaining notes are on the crystal's structure and ground state.", "r²SCAN+rVV10 puts Cu's and Ag's filled d levels too high, so such a compound's gap is typically 0.6 to 1.1 eV too narrow, and can close.", "With spin–orbit coupling a gap in r²SCAN+rVV10 is usually too narrow, so it needn't be nearer the real one than the gap without."], "caution": "Some of these results are doubtful; see the notes after them.", "values": {"r²SCAN_gap_without_the_coupling_eV": 0.36, "r²SCAN_gap_with_the_coupling_eV": 0.16, "valence_top_at": "Γ", "conduction_bottom_at": "zone-boundary point k = (0, 0, 1)", "valence_split_off_energy_eV": 0.62, "valence_spin_splitting_meV": 0, "valence_spin_splitting_coefficient_α_eV_Å": 0.23, "conduction_spin_splitting_meV": 0, "conduction_spin_splitting_coefficient_α_eV_Å": 0.12}, "structure": {"cell": {"a": 5.917, "c": 11.634}, "sites": [["Cu", "2a", 0, 0, 0], ["Al", "2c", 0, 0.5, 0.25], ["Ge", "2b", 0, 0, 0.5], ["Te", "8g", 0.2287, 0.2659, 0.8679]], "relaxed_in": "r²SCAN+rVV10", "starting_structure": "a calculated one, made by putting other elements into a structure from the Materials Project or the Crystallography Open Database and relaxing it with the learned potential PET-OMat"}, "ground_state": {"method": "r²SCAN+rVV10", "program": "dft", "energy_above_hull_meV_per_atom": 0, "magnetic_order": "none"}, "notes_on_the_results": {"notes": ["r²SCAN's gap with the coupling, 0.16 eV, is well under HSE06's with spin–orbit coupling, 0.53, which can make the spin splittings many times too large.", "Without the coupling, the valence edge at Γ has three levels within 222 meV. With it, the second pair of levels there lies 154 meV lower than the first, and the third 727 meV lower. That fits one threefold level which the crystal field has split, with a split-off energy of 622 meV, though the levels' orbitals weren't examined.", "Without the coupling, the conduction edge isn't a threefold level that lies clear of the other bands, so it gets no split-off energy.", "Spins at the valence edge: the band's two branches lie within 1 meV of each other. Near Γ they part by 2αk, with a linear coefficient α of 0.23 eV Å across [0 0 1] and next to nothing along it. The two branches carry next to no spin.", "Spins at the conduction edge: the band's two branches lie within 1 meV of each other. Near the zone-boundary point k = (0, 0, 1) they part by 2αk, with a linear coefficient α of 0.12 eV Å across [0 0 1] and next to nothing along it. The spins turn the opposite way to k as k goes round the point, in Dresselhaus's pattern. Their component along any one axis makes up at most 50% of their squared length, with each direction of k weighted by its splitting squared. Rashba's pattern makes up 0% of the spins' squared length, with the same weights."]}, "run_times": {"this_property": ["r²SCAN single point, 2 runs (7 atoms): 5 s (4×4×4 k-mesh) and 15 s (200 k-points) on 4 vCPUs.", "r²SCAN single point with band energies, 2 runs (7 atoms, 128 k-points): 8 s (bands at 6 k-points) and 31 s (bands at 97 k-points) on 4 vCPUs (Intel Xeon 6975P-C).", "r²SCAN+SOC single point with band energies (7 atoms, 75 k-points, with a search for the band edges over many further k-points): 35 s on 16 vCPUs (AMD EPYC).", "Together these used 13 vCPU-minutes."]}}